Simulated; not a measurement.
{"material": "amorphous SiO₂/largely crystalline HfO₂ with an oxide layer of 75% Nb and 25% Mg", "family": "dipole layers between amorphous silica and largely crystalline hafnia", "design": {"dopant": "Mg", "codopant": "Nb", "share": 75}, "added_cations_1e14_per_cm2": {"Mg": 1.81, "Nb": 5.44}, "method": "Learned potentials made this structure. NEP89 quenched the two films, and PET-MAD relaxed them, and then, with every mass set to 25 u, melted the middle of the stack at 5000 K, held it at 3200 K for 4.5 ps, cooled it to 1400 K in 9 ps and then to 100 K, and relaxed it. r²SCAN at 500 eV (PAW, Γ point, dipole correction) then relaxed it for up to 12 steps, towards 0.12 eV/Å. Atoms tagged 0 stayed where the potentials put them, and those tagged 2 moved as one body. The undoped stacks' and crystalline oxides' values were calculated beforehand in the DFT code, with the same PAW files. A threshold shift is the vacuum step of a blank, which is the same stack with a layer of HfO₂, less this stack's.", "check_against_measurements": "This method missed its check: for six elements, differences between mean shifts were 0.32 V off, where 0.25 was allowed and predicting no change gives 0.44. That supports a large change's direction, and not its size. The other quantities are unchecked. No measured shift was compared for Nb.", "limits": "There is no silicon channel, gate metal or fixed charge, and the layer was put at the interface by hand. The potentials have no explicit long-range electrostatics. PET-MAD's energies favour large dipoles more than r²SCAN's do, so it probably exaggerates differences between layers. The slab's free faces can set its gap. The melt's height is fixed by an assumed volume for each oxide, which the added thickness mostly repeats.", "note": "This is one small glass. Its step scatters from glass to glass by 0.6 to 1.2 V, depending on the layer, so only the mean of many is a prediction. A state's shares are as the DFT code divides it among the atoms, and another division would give other shares.", "zero_of_the_shifts": "The blank only adds HfO₂ to HfO₂, which should shift nothing, yet its vacuum step lies 0.26 ± 0.05 V from that of the stack with no layer, for an unknown cause. So the zero of these shifts is unsure by about that much, and those from the blank were mostly more negative than the measured ones. This layer's mean shift is negative from the blank and positive from the stack with no layer, so the calculation doesn't show which way it moves a threshold.", "threshold_shift_of_all_cells_V": {"mean": -0.23, "standard_error": 0.07, "cells": 128, "mean_from_the_stack_with_no_layer": 0.035}, "r2SCAN": {"vacuum_step_hafnia_less_silica_eV": -1.472, "slab_gap_eV": 3.27, "highest_filled_state_shares": {"O": 0.95, "Si": 0.0, "Hf": 0.01, "Mg": 0.01, "Nb": 0.03}, "lowest_empty_state_shares": {"O": 0.3, "Si": 0.0, "Hf": 0.04, "Mg": 0.0, "Nb": 0.65}, "threshold_shift_V": 0.084, "largest_force_left_eV_per_angstrom": 0.102, "dopants": {"Mg": {"effective_coordination_number": 3.82, "oxygen_bond_angstrom": 1.949, "share_of_its_oxygens_on_Si": 0.33, "share_of_its_oxygens_on_Hf": 0.5}, "Nb": {"effective_coordination_number": 5.01, "oxygen_bond_angstrom": 1.942, "share_of_its_oxygens_on_Si": 0.12, "share_of_its_oxygens_on_Hf": 0.68}}, "Si_O_Si_bridges": 45, "oxygens_on_one_Si": 6, "O_O_bonds": 0}, "structure_from_the_learned_potentials": {"cell_angstrom": [10.5, 10.5, 29.0], "elements": "O O O Si O O Si Si O O O O O O Si O O Si Si O O O Si O O Si Si Si Si O O O Si Si O O O O O O O O O Si O Si O O O O O O Si Si Si O Si O Si O Si O O Si O Si Si O O O O O O O Hf O O O Hf O O O Hf O O O O Hf Hf Hf O Hf Hf Hf O Hf Hf O Hf O Hf Hf O O O Hf Hf O O O O O Hf O O O Hf O O O Hf Hf O Hf O Hf Hf O O O O O O O O O Hf O O O O O O O Mg O Nb Mg O O O O O Nb O O Nb O O O O O Nb O O O O Nb Nb", "tags": "0010101110110011100001100000111101010111100011001100110001111111000011002121222112111212221121211121112122122111121222122221211111122211222212121111111111111111111111111", "positions_angstrom": [[1.993, 1.491, 8.66], [4.124, 2.274, 7.263], [1.52, 9.539, 12.02], [9.264, 4.665, 5.739], [8.74, 8.816, 9.814], [5.684, 2.677, 5.232], [4.516, 10.053, 9.351], [4.023, 4.076, 10.871], [8.083, 0.701, 10.036], [8.797, 4.752, 7.294], [7.26, 9.01, 12.098], [1.022, 5.776, 9.505], [2.145, 7.383, 7.723], [10.11, 0.345, 8.416], [6.81, 5.389, 10.602], [0.042, 10.336, 14.002], [3.655, 3.629, 9.368], [0.971, 0.713, 7.653], [4.201, 2.12, 5.657], [4.209, 0.537, 5.295], [8.827, 8.846, 5.748], [4.302, 2.739, 11.752], [8.73, 10.19, 8.982], [0.707, 1.694, 6.37], [6.186, 9.282, 5.728], [2.077, 8.446, 6.491], [9.853, 7.606, 6.058], [4.667, 9.713, 6.116], [5.402, 1.652, 11.248], [4.758, 8.564, 13.048], [8.032, 4.938, 11.637], [6.84, 4.747, 9.095], [0.854, 7.152, 8.688], [9.279, 5.727, 12.43], [7.365, 2.613, 7.362], [5.288, 5.061, 11.069], [4.688, 10.034, 7.705], [3.032, 9.568, 9.832], [2.368, 7.208, 11.264], [0.772, 8.397, 9.718], [5.515, 0.457, 12.3], [10.065, 7.369, 7.685], [2.804, 2.816, 5.084], [7.881, 3.848, 8.28], [4.863, 1.088, 9.809], [8.286, 2.181, 10.592], [1.689, 9.894, 7.095], [1.978, 3.761, 7.361], [0.32, 5.35, 11.956], [7.001, 6.968, 10.417], [3.549, 8.567, 5.815], [7.71, 10.076, 7.752], [1.998, 8.709, 10.722], [1.573, 5.791, 11.049], [2.926, 2.761, 8.23], [8.186, 3.61, 5.066], [1.425, 3.113, 5.976], [5.421, 9.155, 10.361], [8.027, 8.056, 11.049], [9.491, 2.134, 11.666], [5.662, 9.338, 12.013], [1.766, 1.818, 12.788], [6.787, 2.517, 11.127], [1.109, 9.142, 13.536], [9.304, 6.249, 5.322], [7.235, 2.443, 5.74], [7.643, 9.903, 6.141], [7.726, 0.898, 5.45], [8.801, 3.169, 9.432], [2.675, 4.702, 11.449], [0.268, 4.088, 5.405], [0.856, 7.983, 5.507], [8.256, 4.846, 23.882], [4.996, 4.752, 16.59], [1.712, 3.093, 23.506], [1.663, 0.12, 17.924], [8.254, 1.347, 23.877], [0.24, 10.094, 22.12], [9.627, 8.343, 22.407], [4.111, 1.339, 20.285], [9.208, 3.129, 18.043], [0.238, 3.095, 22.118], [0.965, 5.924, 14.754], [6.612, 9.911, 18.178], [6.827, 4.854, 20.099], [2.963, 10.101, 21.922], [1.563, 4.907, 20.053], [1.713, 10.094, 23.508], [1.713, 6.593, 23.502], [6.963, 6.594, 23.51], [4.078, 2.961, 18.426], [0.077, 1.456, 18.63], [4.379, 8.346, 22.404], [7.978, 10.035, 19.81], [3.007, 8.346, 23.874], [2.756, 10.176, 19.8], [2.597, 6.667, 19.811], [1.238, 6.607, 18.229], [6.96, 3.093, 23.506], [9.319, 8.298, 20.266], [7.957, 3.157, 19.752], [9.423, 3.223, 15.841], [0.564, 1.345, 23.934], [0.066, 4.89, 16.37], [3.007, 4.843, 23.872], [9.626, 1.344, 22.406], [5.311, 4.854, 18.719], [5.816, 8.348, 23.934], [5.489, 3.093, 22.116], [2.265, 9.591, 14.643], [9.352, 4.767, 20.175], [8.778, 1.888, 14.338], [10.467, 8.236, 18.439], [2.965, 6.596, 21.918], [4.829, 8.178, 16.623], [5.491, 6.596, 22.12], [4.374, 1.343, 22.406], [0.566, 4.847, 23.932], [2.355, 4.553, 14.267], [8.214, 10.094, 21.923], [6.962, 10.094, 23.506], [9.625, 4.844, 22.407], [8.257, 8.344, 23.88], [2.636, 3.121, 19.852], [0.566, 8.341, 23.933], [0.13, 4.917, 18.503], [7.885, 6.644, 19.83], [3.882, 6.372, 18.373], [4.632, 2.904, 14.44], [9.286, 1.496, 20.236], [4.075, 4.776, 20.321], [8.213, 6.594, 21.924], [0.241, 6.594, 22.112], [5.815, 4.844, 23.931], [6.782, 1.324, 19.862], [1.535, 1.323, 20.112], [4.378, 4.844, 22.402], [5.813, 1.344, 23.933], [2.96, 3.09, 21.919], [3.006, 1.346, 23.882], [1.23, 3.147, 18.343], [8.211, 3.098, 21.922], [6.508, 3.178, 18.215], [5.493, 10.095, 22.114], [3.919, 6.359, 16.48], [2.402, 1.592, 15.577], [1.169, 0.002, 16.106], [3.862, 8.429, 14.724], [6.365, 6.671, 18.36], [0.626, 7.65, 13.734], [5.515, 1.431, 16.66], [2.6, 6.92, 15.312], [4.204, 10.241, 18.377], [5.738, 3.161, 15.919], [7.467, 3.673, 15.606], [4.109, 8.368, 20.104], [10.246, 1.646, 13.303], [9.207, 6.628, 18.298], [9.132, 7.261, 11.91], [6.801, 8.373, 20.068], [0.352, 8.871, 16.514], [10.33, 1.339, 16.481], [2.653, 2.724, 14.135], [1.533, 8.532, 19.778], [0.434, 3.025, 14.445], [9.429, 5.424, 13.999], [9.495, 10.117, 18.496], [5.315, 1.38, 18.583], [5.402, 8.446, 18.406]]}, "structure_after_r2SCAN": {"cell_angstrom": [10.5, 10.5, 29.0], "elements": "O O O Si O O Si Si O O O O O O Si O O Si Si O O O Si O O Si Si Si Si O O O Si Si O O O O O O O O O Si O Si O O O O O O Si Si Si O Si O Si O Si O O Si O Si Si O O O O O O O Hf O O O Hf O O O Hf O O O O Hf Hf Hf O Hf Hf Hf O Hf Hf O Hf O Hf Hf O O O Hf Hf O O O O O Hf O O O Hf O O O Hf Hf O Hf O Hf Hf O O O O O O O O O Hf O O O O O O O Mg O Nb Mg O O O O O Nb O O Nb O O O O O Nb O O O O Nb Nb", "tags": "0010101110110011100001100000111101010111100011001100110001111111000011002121222112111212221121211121112122122111121222122221211111122211222212121111111111111111111111111", "positions_angstrom": [[1.993, 1.491, 8.66], [4.124, 2.274, 7.263], [1.448, 9.698, 11.984], [9.264, 4.665, 5.739], [8.742, 8.835, 9.839], [5.684, 2.677, 5.232], [4.509, 10.082, 9.343], [4.006, 4.121, 10.856], [8.075, 0.719, 10.025], [8.797, 4.752, 7.294], [7.229, 9.007, 12.115], [0.999, 5.813, 9.575], [2.145, 7.383, 7.723], [10.11, 0.345, 8.416], [6.799, 5.405, 10.589], [-0.055, 10.685, 13.948], [3.629, 3.664, 9.362], [0.971, 0.713, 7.653], [4.201, 2.12, 5.657], [4.209, 0.537, 5.295], [8.827, 8.846, 5.748], [4.32, 2.789, 11.725], [8.728, 10.197, 8.983], [0.707, 1.694, 6.37], [6.186, 9.282, 5.728], [2.077, 8.446, 6.491], [9.853, 7.606, 6.058], [4.667, 9.713, 6.116], [5.419, 1.716, 11.197], [4.686, 8.74, 13.026], [8.027, 4.956, 11.628], [6.841, 4.746, 9.094], [0.854, 7.152, 8.688], [9.227, 5.758, 12.46], [7.365, 2.613, 7.362], [5.27, 5.112, 11.045], [4.688, 10.034, 7.705], [3.039, 9.586, 9.865], [2.295, 7.292, 11.371], [0.783, 8.417, 9.703], [5.593, 0.542, 12.258], [10.065, 7.369, 7.685], [2.804, 2.816, 5.084], [7.881, 3.848, 8.28], [4.85, 1.124, 9.782], [8.299, 2.206, 10.54], [1.689, 9.894, 7.095], [1.978, 3.761, 7.361], [0.316, 5.45, 12.081], [6.994, 6.984, 10.403], [3.549, 8.567, 5.815], [7.71, 10.076, 7.752], [1.959, 8.779, 10.75], [1.553, 5.858, 11.117], [2.926, 2.761, 8.23], [8.186, 3.61, 5.066], [1.425, 3.113, 5.976], [5.446, 9.208, 10.345], [8.002, 8.074, 11.053], [9.55, 2.205, 11.551], [5.659, 9.422, 11.99], [1.772, 2.116, 12.767], [6.804, 2.583, 11.055], [1.007, 9.466, 13.53], [9.304, 6.249, 5.322], [7.235, 2.443, 5.74], [7.643, 9.903, 6.141], [7.726, 0.898, 5.45], [8.838, 3.186, 9.39], [2.667, 4.756, 11.464], [0.268, 4.088, 5.405], [0.856, 7.983, 5.507], [8.058, 5.4, 23.827], [4.942, 5.275, 16.545], [1.514, 3.648, 23.451], [1.498, 0.639, 17.892], [8.056, 1.901, 23.823], [0.042, 10.649, 22.066], [9.429, 8.898, 22.352], [3.922, 1.884, 20.231], [9.081, 3.689, 17.956], [0.04, 3.65, 22.064], [1.023, 6.338, 14.76], [6.424, 10.524, 18.188], [6.663, 5.387, 20.041], [2.765, 10.656, 21.868], [1.386, 5.436, 19.997], [1.514, 10.649, 23.453], [1.515, 7.147, 23.447], [6.765, 7.148, 23.455], [3.936, 3.501, 18.375], [-0.088, 2.011, 18.522], [4.18, 8.9, 22.349], [7.832, 10.607, 19.753], [2.809, 8.9, 23.819], [2.548, 10.726, 19.75], [2.433, 7.189, 19.745], [1.072, 7.146, 18.193], [6.761, 3.648, 23.452], [9.144, 8.853, 20.209], [7.816, 3.704, 19.666], [9.351, 3.84, 15.581], [0.366, 1.899, 23.879], [0.061, 5.401, 16.322], [2.809, 5.398, 23.817], [9.428, 1.899, 22.352], [5.151, 5.376, 18.681], [5.617, 8.902, 23.88], [5.29, 3.647, 22.061], [2.155, 9.983, 14.602], [9.178, 5.326, 20.119], [8.779, 2.425, 14.151], [10.314, 8.77, 18.389], [2.767, 7.15, 21.863], [4.739, 8.739, 16.608], [5.293, 7.15, 22.065], [4.176, 1.898, 22.352], [0.368, 5.401, 23.877], [2.389, 4.969, 14.275], [8.016, 10.649, 21.868], [6.764, 10.649, 23.451], [9.426, 5.399, 22.352], [8.059, 8.899, 23.825], [2.475, 3.654, 19.785], [0.368, 8.896, 23.878], [-0.019, 5.441, 18.444], [7.726, 7.178, 19.762], [3.715, 6.878, 18.306], [4.551, 3.335, 14.436], [9.121, 2.048, 20.158], [3.896, 5.326, 20.269], [8.015, 7.149, 21.869], [0.043, 7.148, 22.058], [5.616, 5.398, 23.876], [6.611, 1.89, 19.856], [1.344, 1.871, 20.049], [4.18, 5.398, 22.347], [5.614, 1.898, 23.878], [2.762, 3.644, 21.864], [2.807, 1.9, 23.827], [1.102, 3.679, 18.272], [8.012, 3.652, 21.867], [6.363, 3.69, 18.155], [5.295, 10.65, 22.059], [3.943, 6.897, 16.432], [2.385, 1.966, 15.555], [1.054, 0.494, 16.061], [3.817, 8.939, 14.712], [6.195, 7.213, 18.334], [0.45, 8.0, 13.778], [5.332, 1.907, 16.655], [2.569, 7.385, 15.288], [4.019, 10.756, 18.349], [5.625, 3.634, 15.928], [7.347, 4.048, 15.542], [3.949, 8.887, 20.055], [10.284, 1.986, 13.238], [9.043, 7.172, 18.229], [9.088, 7.28, 11.941], [6.642, 8.929, 20.004], [0.232, 9.367, 16.475], [10.238, 1.85, 16.371], [2.598, 3.118, 14.113], [1.371, 9.065, 19.74], [0.492, 3.401, 14.376], [9.3, 5.449, 14.044], [9.33, 10.664, 18.428], [5.164, 1.882, 18.564], [5.246, 9.005, 18.418]]}, "run_times": ["melt and quench of 2 cells with the learned potential PET-MAD, 64 runs (169 atoms): 3,470 to 7,090 s each on 4 vCPUs (AMD EPYC, Intel Xeon).", "r²SCAN relaxation, 128 runs (169 atoms): 114 to 1,054 s each on 16 vCPUs (AMD EPYC, Intel Xeon).", "HSE06 single point, 4 runs (169 atoms): 475 to 845 s each on 16 vCPUs (AMD EPYC, Intel Xeon)."]}